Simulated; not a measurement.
{"material": "amorphous Ge₁₆Te₈₄", "family": "chalcogenide glasses", "design": {"Ge": 16, "As": 0, "Sb": 0, "Si": 0, "Ga": 0, "chalcogens": {"Te": 100}}, "nominal_atomic_percent": {"Ge": 16, "Te": 84.0}, "method": "A learned potential (a NEP fitted to r²SCAN-D3) cooled 16 melts of about 400 atoms from 1400 K at 0.5 K/ps in LAMMPS. The melts were cooled under 0.1 GPa, which was then released. The densities and neighbours are the potential's, at 300 K, over the 16 that stayed amorphous. The mean coordination counts an atom's neighbours, which lie within 1.18 times the sum of the covalent radii. The neighbours are counted in the same way. The rest are means over small cells, which the potential quenched faster. r²SCAN-D3 in the DFT code relaxed the atoms without spin, in a cell whose volume the potential had set, and HSE06 was run on the result. A gap lies between a cell's highest filled and lowest empty levels at Γ. The gap without tail states leaves about four orbitals per hundred atoms out of each band. The formation energy is from the elements' crystals, with no correction. The quench is many orders of magnitude faster than any real melt's, and the glass has no hydrogen or pores, so a deposited film may be denser or lighter. This composition may crystallise or unmix when it is really melted. In tests r²SCAN-D3 lowered the potential's resting cells by 20 to 75 meV/atom, so the potential's structures are approximate.", "check_against_measurements": {"summary": "This method's density was compared with 44 bulk chalcogenide glasses. It was 5% low on average and 12% low at worst, and a change between any two was off by 4.4% (root mean square). Between like glasses of one series it did no better than keeping the volume of an atom constant. The error follows the composition, for a reason that is unchecked. Ge–As–Se glasses with at most 25% Ge and at least 60% Se were 6 to 10% too light and GeS₂ 12%, while selenides with 33 to 40% Ge were within 2%, glasses with Ga within about 3%, and tellurides 0 to 5% too light. The number density is the same quantity over the known mean mass, so it has the same errors. No deposited film was compared, and nor was any gap, formation energy or coordination number.", "properties": {"density": {"bar": "met", "least_change_taken_as_resolved": "13%"}, "number density": {"bar": "met", "least_change_taken_as_resolved": "13%"}}}, "density_g_per_cm3": {"mean": 5.464, "standard_error": 0.008}, "atoms_per_nm3": {"mean": 27.698, "standard_error": 0.042}, "mean_coordination": {"mean": 2.568, "standard_error": 0.012}, "formation_energy_ev_per_atom": {"mean": 0.085, "standard_error": 0.002}, "r2scan_gap_ev": {"mean": 0.369, "standard_error": 0.033}, "r2scan_gap_without_tail_states_ev": {"mean": 0.86, "standard_error": 0.028}, "hse06_gap_ev": {"mean": 0.524, "standard_error": 0.052}, "hse06_gap_without_tail_states_ev": {"mean": 1.182, "standard_error": 0.034}, "each_glass_density_g_per_cm3": [5.445, 5.419, 5.43, 5.491, 5.431, 5.468, 5.488, 5.5, 5.511, 5.481, 5.45, 5.461, 5.392, 5.482, 5.487, 5.492], "neighbours": {"Ge": {"Ge": {"number": 0.1, "distance_angstrom": 2.517}, "Te": {"number": 3.864, "distance_angstrom": 2.652}}, "Te": {"Ge": {"number": 0.736, "distance_angstrom": 2.652}, "Te": {"number": 1.566, "distance_angstrom": 2.898}}}, "small_cells": {"asked": 6, "relaxed": 6, "with_hse06": 6, "whose_relaxation_ended_early": 0, "with_crystalline_order": 0}, "run_times": ["a learned potential's quench at 0.5 K/ps in LAMMPS, 4 melts to a run, 4 runs (400 atoms): 5,441 to 5,759 s each on 4 vCPUs (AMD EPYC).", "a learned potential's quench of 6 small cells in LAMMPS (81 atoms): 157 s on 4 vCPUs (AMD EPYC).", "r²SCAN-D3 relaxation, 6 runs (81 atoms): 146 to 478 s each on 16 vCPUs (AMD EPYC, Intel Xeon).", "r²SCAN-D3 single point, 6 runs (81 atoms): 10 to 16 s each on 16 vCPUs (AMD EPYC, Intel Xeon).", "HSE06 single point, 6 runs (81 atoms): 30 to 49 s each on 16 vCPUs (AMD EPYC, Intel Xeon)."]}